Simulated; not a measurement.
{"molecule": "CoMe", "what": "The cross section and rate for the ionisation of methylcobalt by electrons, with its polarisability, in the gas", "formula": "CH3Co", "ligands": {"Me": "methyl"}, "about": "Each species is calculated as one molecule in vacuum, in its lowest form found. Molecules are chosen to fill series, and some have never been made.", "series": ["The ions of MMe, in the gas", "The ions of CoX, in the gas", "The ions of CoMe(CO)ₙ, in the gas"], "method": {"structure": "The lowest form found of the neutral, a triplet, from starts that the learned potential OrbMol-v2 proposed. It was relaxed in ωB97X-D3(BJ), in PySCF.", "cross_section": "The binary-encounter-Bethe (BEB) model of Kim and Rudd (Phys. Rev. A 50, 3954), a formula with no fitted constant, on the binding and kinetic energies of Hartree–Fock orbitals from PySCF 2.15.1. Those are in def2-TZVP. The highest level is moved to ωB97M-V's vertical ionisation energy, as is any that lies above that, and the others keep Hartree–Fock's energies, which are often too deep. The rates depend strongly on those levels, so they're rougher than the peak. It's the total over all the ions that a collision gives, but leaves out excitation followed by autoionisation. Orbitals of like energies are listed together. Atoms beyond Ne have that basis uncontracted, and SBKJC core potentials, after Huo and Kim (Chem. Phys. Lett. 319, 576). Ionisation from those cores is left out.", "on_G₀W₀'s_levels": "The same sum, on ωB97X-D3(BJ)'s orbitals in that basis, with their binding energies from PySCF's G₀W₀ (density-fitted, by analytic continuation), and with no level moved. Each estimates a band of the photoelectron spectrum, without spin–orbit coupling, though beyond about 20 eV a real band often breaks up into satellites. Levels that DFT puts deeper than 40 eV only keep DFT's energies, and are marked so. A level's make-up is Löwdin's, in the free atoms' orbitals. Each spin has levels of its own, which only roughly stand for the ion's multiplets.", "dipole_and_polarisability": "ωB97M-V without its VV10 term, in PySCF, with all electrons in x2c-TZVPPall and diffuse functions. The polarisability is the electronic part alone, from the dipole in small static fields."}, "checks_against_measurements": ["On 1 measured peak cross section of a transition metal's compound, BEB on Hartree–Fock's levels is off by 0.30 Å² (2.0%), but that is too few to judge. BEB on G₀W₀'s levels is off by 9.7%.", "The rates, and the cross sections away from the peak, aren't checked.", "On 23 measured first photoelectron bands of transition metals' compounds (mostly closed shells), G₀W₀ is off by a mean of 0.25 eV (2.6%) and at most 0.7 eV, which passes the limit of 5% that was set beforehand. Their deeper levels aren't checked.", "On 16 measured polarisabilities (of hydrides, halides, three metallocenes and OsO4), ωB97M-V is off by a mean of 0.31 Å³ (3.6%), which passes the limit of 6% that was set beforehand, as do its trends. It had no case like this one, so this counts as unchecked."], "doubts": ["Some of these results are doubtful; see the notes after them."], "vertical_ionisation_energy_eV": {"ωB97M-V": 7.63, "PBE0-D3(BJ)": 7.48, "r²SCAN-D4": 7.68, "B2GP-PLYP-D3(BJ)": 7.16, "CCSD(T)": 7.51}, "Hartree–Fock_orbitals_[binding_eV,kinetic_eV,electrons]": [[6.7, 14.3, 1, "moved to the ionisation energy"], [9.8, 27.7, 1], [11.7, 32.6, 1], [14.2, 76.7, 2], [14.3, 33.7, 2], [15.6, 158.3, 2], [18.3, 217.4, 2], [19.5, 219.1, 3], [24.6, 35.9, 2], [77.3, 114.0, 3], [87.2, 116.3, 3], [121.5, 60.2, 1], [129.7, 60.9, 1], [304.3, 435.9, 2]], "BEB_cross_section_Å²": {"8 eV": 0.0715, "10 eV": 0.486, "12 eV": 0.993, "15 eV": 1.78, "20 eV": 3.11, "30 eV": 4.85, "50 eV": 6.17, "70 eV": 6.4, "100 eV": 6.22, "200 eV": 5.13, "500 eV": 3.22, "1000 eV": 2.03}, "its_peak": {"eV": 70, "Å²": 6.4}, "BEB_rate_coefficient_for_Maxwellian_electrons_m³_per_s": {"kT = 2 eV": {"with_the_methods'_highest_and_lowest_ionisation_energies": [5.2e-16, 7.2e-16]}, "kT = 3 eV": {"with_the_methods'_highest_and_lowest_ionisation_energies": [2.8e-15, 3.5e-15]}, "kT = 5 eV": {"with_the_methods'_highest_and_lowest_ionisation_energies": [1.5e-14]}, "kT = 10 eV": {"with_the_methods'_highest_and_lowest_ionisation_energies": [5.3e-14, 5.8e-14]}}, "on_G₀W₀'s_levels": {"G₀W₀_levels_[binding_eV,kinetic_eV,electrons,make-up]": [[7.1, 93.2, 1, "49% Co 4s, 43% Co 3d"], [8.3, 70.5, 1, "39% C 2p, 34% Co 4s"], [8.3, 200.2, 2, "98% Co 3d"], [9.8, 74.9, 1, "59% C 2p, 30% Co 3d"], [9.8, 205.6, 2, "96% Co 3d"], [10.7, 144.5, 1, "67% Co 3d, 28% C 2p"], [10.7, 204.3, 2, "92% Co 3d"], [13.4, 27.9, 2, "58% C 2p, 37% H 1s"], [13.5, 42.0, 2, "53% C 2p, 34% H 1s"], [21.2, 34.9, 2, "53% C 2s, 42% H 1s"], [65.9, 113.4, 3, "100% Co 3p", "DFT's"], [69.2, 114.6, 3, "100% Co 3p", "DFT's"], [104.0, 59.8, 1, "99% Co 3s", "DFT's"], [107.1, 60.2, 1, "99% Co 3s", "DFT's"], [278.5, 435.6, 2, "99% C 1s", "DFT's"]], "BEB_cross_section_Å²": {"8 eV": 0.0602, "10 eV": 0.392, "12 eV": 0.937, "15 eV": 1.91, "20 eV": 3.51, "30 eV": 5.67, "50 eV": 7.48, "70 eV": 7.99, "100 eV": 8.03, "200 eV": 6.94, "500 eV": 4.51, "1000 eV": 2.87}, "its_peak": {"eV": 86, "Å²": 8.08}, "BEB_rate_coefficient_for_Maxwellian_electrons_m³_per_s": {"kT = 2 eV": 5.1e-16, "kT = 5 eV": 1.4e-14, "kT = 10 eV": 6.2e-14}}, "in_ωB97M-V": {"dipole_moment_D": 2.06, "mean_polarisability_Å³": 8.63}, "atoms_in_ωB97X-D3(BJ)_Å": "Co 0.000 0.000 0.000; C 0.776 -0.506 1.695; H 0.856 -1.596 1.748; H 1.770 -0.062 1.787; H 0.138 -0.147 2.508", "notes_on_the_results": {"doubts": ["Hartree–Fock's electronic state is only partly like DFT's, so the sum on its levels is rougher than usual.", "In the reference determinant of CCSD(T), CoMe is a mixture of spins (⟨S²⟩ is 2.45, against 2.00 for a pure triplet), which makes CCSD(T) and B2GP-PLYP-D3(BJ) less sure.", "In B2GP-PLYP-D3(BJ), CoMe slid away from the electronic state that it started in."]}, "run_times": ["ωB97X-D3(BJ) relaxations of a neutral species, with its vibrations, and its single points in four functionals and with spin–orbit coupling, and its ions at that structure, its Hartree–Fock orbitals and its dipole in small fields, in PySCF (5 atoms): 345 s on 4 vCPUs (AMD EPYC).", "ωB97X-D3(BJ) single points of a neutral and its cation, with the neutral's Hartree–Fock orbitals and G0W0 levels, in PySCF (5 atoms): 49 s on 4 vCPUs (AMD EPYC)."]}